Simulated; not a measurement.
{"formula": "YScSe3", "space_group": "C2/m", "property": "point defect", "of": {"defect": "interstitial Se"}, "method": {"name": "HSE06 supercell at one k-point, with the atoms held where r²SCAN+rVV10 left them after a search in PBEsol, and corrected for its size", "program": "VASP 6.6.1, with our DFT code for the band gap and the permittivities, and pydefect 0.10.1 for the correction"}, "notes": ["Charges from 0 to −2 were calculated, in a supercell of 50 atoms whose images lie 11.0 Å apart. There, at one mean-value k-point, away from Γ, VASP relaxed eight defect structures with PBEsol, and then, with r²SCAN+rVV10, the best at each charge that the defect held. A relaxation stops, often at its first step in the second functional, once it is predicted to gain under 4 meV more in the first or 8 meV in the second, and that gain is counted. One that runs out of steps may have up to 50 meV left. The size correction (after Kumagai and Oba) uses a static permittivity of 18 to 26 by axis.", "VASP then ran HSE06 on one of the defect's structures and on the perfect cell, with the atoms held. Those are the states that were stable in r²SCAN or might become so, and the hybrid hasn't tested any other charge. The valence-band top is the perfect cell's highest level, moved by r²SCAN's step from its k-point to the true top, and the gap of 1.4 eV is HSE06's by our DFT code.", "Only its likeliest places were calculated, so a lower one may have been missed. Only the nearest neighbours are listed, so longer bonds may be left out."], "caution": "The crystal's structure or ground state is in some doubt; see the notes after the results.", "structure": {"cell": {"a": 6.822, "b": 12.063, "c": 6.68, "beta": 109.79}, "sites": [["Y", "4g", 0, 0.3318, 0], ["Sc", "2a", 0, 0, 0], ["Sc", "2d", 0, 0.5, 0.5], ["Se", "4i", 0.25, 0, 0.743], ["Se", "8j", 0.244, 0.156, 0.2535]], "relaxed_in": "r²SCAN+rVV10", "starting_structure": "a calculated one from the Alexandria database"}, "values": {"host_band_gap_eV": 1.44, "stable_charges": [0], "further_charges_may_be_stable": true, "transition_levels": []}, "ground_state": {"method": "r²SCAN+rVV10", "program": "our DFT code", "energy_above_hull_meV_per_atom": 25, "magnetic_order": "none"}, "notes_on_the_results": {"notes": ["The defect is neutral at every Fermi level, with no level found in the gap. No positive state was found to be stable in the gap. No negative state was found to be stable in the gap.", "Counting from the valence-band top, the study from r²SCAN+rVV10's energies, in the same gap, has no level in the gap.", "At a charge of 0, it has 1 Se at 2.40 Å, 1 Y at 2.78 Å and 1 Sc at 2.87 Å, and one Se atom has moved 1.2 Å away from it.", "No run was made at a positive charge, since the search stops where PBEsol shows no level of the defect's own for more holes, so such a state isn't ruled out.", "The remaining notes are on the crystal's structure and ground state.", "At its size, the gap in r²SCAN+rVV10 is typically 20 to 40% too narrow, by our tests, and can be under half the real one."], "on_the_method": {"known_error": "This sort of defect wasn't checked systematically, but donors' levels deeper than 0.1 eV were 0.3 eV from measured ones on average, and anion vacancies' 0.5 eV."}}, "run_times": {"this_property": ["Our DFT code, r²SCAN single point, 2 runs (10 atoms): 8 s (36 k-points) and 21 s (180 k-points) on 4 vCPUs (AMD EPYC).", "Our DFT code, r²SCAN single point with band energies, 3 runs (10 atoms): from 12 s (80 k-points, bands at 4 k-points) to 25 s (36 k-points, bands at 68 k-points) on 4 vCPUs (AMD EPYC), summing to 50 s.", "Our DFT code, HSE06 single point (10 atoms, 4×4×4 k-mesh): 78 s on 16 vCPUs (AMD EPYC).", "Our DFT code, r²SCAN DFPT Γ-point phonons, permittivity and Born charges with their ground state (10 atoms, 4×4×4 k-mesh, further k-points of its own for the field's response): 65 s on 16 vCPUs (AMD EPYC).", "pydefect, finite-size charge corrections, 3 runs: 2 to 4 s each on 4 vCPUs (Intel Xeon), summing to 8 s.", "Its runs, timed or not, include those on the perfect crystal, and the semilocal search for the defect's structures."]}}